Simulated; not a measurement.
{"formula": "Hf2Mn3Fe", "space_group": "R-3m", "property": "vacancy", "of": {"defect": "Hf vacancy", "charge": 0}, "method": {"name": "r²SCAN supercell, relaxed in a fixed cell", "program": "dft", "known_error": "In 25 pure metals the vacancy's energy was 0.3 eV from the measured one on average and up to 1.1 eV off; no alloy or metallic compound was checked, and of magnetic compounds only two oxides, whose O vacancies were 0.3 and 0.9 eV too high."}, "notes": ["It is in an antiferromagnetic supercell of 48 atoms that repeats every 10.0 Å.", "In the compound the chemical potential of Hf is at most its element's, and wherever it is lower, the vacancy costs less by as much.", "The values leave out spin–orbit coupling.", "The remaining notes are on the crystal's structure and ground state.", "r²SCAN puts the magnetic metals Cr, Fe and Co too low in energy beside many of their compounds, so one that has been made can seem unstable, most of all where that element is among its competing phases.", "A non-collinear magnetic order, of which none was calculated, may be lower.", "r²SCAN can give a metal moments that are too large, or that the real one lacks, and can choose the wrong order."], "caution": "The crystal's structure or ground state is in some doubt; see the notes after the results.", "values": {"formation_energy_with_its_atom_put_in_its_element_eV": 3.67, "the_same_with_no_atom_moved_eV": 3.94, "element_as": "hcp Hf (space group P6_3/mmc)", "change_of_net_moment_muB": 0.4}, "structure": {"cell": {"a": 5.05, "c": 12.414}, "sites": [["Hf", "6c", 0, 0, 0.3742], ["Mn", "9d", 0.5, 0, 0.5], ["Fe", "3a", 0, 0, 0]], "relaxed_in": "r²SCAN", "starting_structure": "a calculated one from the Alexandria database"}, "ground_state": {"method": "r²SCAN", "program": "dft", "energy_above_hull_meV_per_atom": 72, "magnetic_order": "antiferromagnetic"}, "notes_on_the_results": {"notes": ["Relaxing moves the nearest atoms: 3 Fe by 0.08 Å outwards; 9 Mn by 0.04 Å outwards on average; 4 Hf by 0.12 Å inwards on average.", "A learned potential (PET-OMat) gave DFT its first guess, and found no other low minimum by pushing the atoms around this vacancy.", "The remaining notes are on the crystal's structure and ground state.", "In its magnetic order, a distortion strains the crystal by up to 1.1% and shifts atoms by up to 0.09 Å, which is averaged out in the structure that is given."]}, "run_times": {"this_property": ["The learned potential PET-OMat, relaxations of a supercell with a vacancy (47 atoms, 1 defect position): 28 s on 16 vCPUs (AMD EPYC).", "r²SCAN relaxation in a fixed cell, 2 runs (3×3×3 k-mesh, spin-polarised): 2.1 min (47 atoms, 6 steps) and 4.5 min (48 atoms, 5 steps) on 16 vCPUs.", "r²SCAN single point, 3 runs (spin-polarised): from 99 s (47 atoms, 3×3×3 k-mesh) to 8.5 min (47 atoms, 192 k-points) on 16 vCPUs, summing to 12 min.", "r²SCAN single point (12 atoms, 108 k-points, spin-polarised): 56 s on 4 vCPUs (Intel Xeon).", "Together these used 5.1 vCPU-hours.", "Its runs, timed or not, include those on the perfect crystal, but not any shared ones behind its element's energy."]}}